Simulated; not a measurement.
{"compound": "Ga2(C8H14BO)2(Me)4", "formula": "C20H40B2Ga2O2", "g_per_mol": 473.6, "ligands_with_charges_guessed_from_their_bond_lengths": {"C8H14BO": "[O-]B1C2CCCC1CCC2, bound by 1 O to 2 metal atoms", "Me": "[CH3-], bound by 1 C"}, "crystal": "The start is a measured structure (at 293 K, Romana Anulewicz-Ostrowska et al., 1999, doi:10.1021/ic981454o; COD 4322207). As it's used here, it's in Ibam and is made of molecules, with 2 C20H40B2Ga2O2 in a primitive cell.", "method": "Plane-wave PAW DFT in VASP 6.6.1, at 520 eV, without spin–orbit coupling. rev-vdW-DF2 relaxed the crystal, with its cell and in its starting symmetry unless a mode at Γ proved clearly unstable, and the free molecule. r²SCAN-D4, r²SCAN+rVV10 and, in all but the dearest crystals, PBE0-D4 are single points on those structures. The compound is taken to stay this crystal and to evaporate whole: melting, other crystal forms, the loss of a ligand and decomposition weren't calculated, so a value doesn't show that it can be sublimed. Each molecule is in a cube that keeps it over 9 Å from its images, with a dipole correction. The crystal's k-mesh is 2×2×2 for its energies, in a primitive cell of 10.0×12.3×12.3 Å, and repeats over at least 10.5 Å for its relaxation. PBE0's exact exchange is cut off at 7 Å in both phases. No other size of molecule was tried in the vapour. Its vibrations weren't calculated, so it has no vapour pressure, and the crystal's stability is untested.", "known_errors": ["In a check against measurements, rev-vdW-DF2 met our marks for enthalpies and temperatures, but missed our mark for changes between like compounds. They're mostly halides, carbonyls, cyclopentadienyls and β-diketonates, with no amide or alkoxide. Some vibrations, single points and gases' shapes were redone after its first scores.", "On 69 measured crystals the enthalpy's mean error was 13% in rev-vdW-DF2, 13% in r²SCAN-D4, 19% in r²SCAN+rVV10 and 11% in PBE0-D4, with biases of +8%, +3%, +17% and +3%. Part of that is the measurements', as two of one compound differ by 13% on average, in the 39 that have several. In rev-vdW-DF2 the change between 92 like pairs was off by 14 kJ/mol (81% of its mean size), with the right sign in 40 of the 53 changes of 10 kJ/mol or more.", "On 29, the kelvins at which a measured pressure is reached were off by 8%, 12%, 8% and 12%, in that order of methods, and the pressures by a mean 1.0, 1.6, 1.0 and 1.7 powers of ten. For the 16 metal-organics, hypothetical packings included, log10 of the calculated pressure over the measured one averaged +1.2, +1.9, +0.1 and +2.4, and 9 M(acac)3's entropies of sublimation were 12 to 20% too high, which r²SCAN+rVV10's high enthalpies offset.", "Hypothetical packings were off by 24% in 25 enthalpies and 15% in 6 temperatures, in rev-vdW-DF2. The worst temperature, ZrBr4's, was off by -44%.", "A second DFT program, our DFT code, repeated 44 early crystals' static energies on the same structures. It differed by a mean 1.5% in r²SCAN+rVV10, but was always lower in rev-vdW-DF2: by 4 to 7% for compounds with carbon, and by up to 18% for halides.", "In small crystals, 680 eV (six tested) or finer grids (five) moved the static energies by 0.6% at most. Another 3 Å on the least vacuum and the mesh's least repeat (eleven) moved them by up to 0.3%, or 2% in SbI3. A larger cell for the vibrations moved six crystals' entropies by up to 1.6%, and their lowest optical modes by up to 7%, but in 39 whose first cell had forces of over 0.04 eV/Å it moved the entropy by up to 6%, and in 17 of those a low mode by 10 to 58%. ", "For a random 30 early molecules of over 35 atoms, a longer search of the gas's shapes, from another seed, gained at most 0.6 kJ/mol (0.3% of the static energy). "], "spin": {"net_unpaired_electrons": "0", "about": "No other spin of the crystal's own molecule was calculated. The monomer's spin was chosen separately."}, "sublimation": [{"change": "Ga2(C8H14BO)2(Me)4, crystal → Ga2(C8H14BO)2(Me)4, gas", "static_energy_kJ_per_mol": {"rev-vdW-DF2": 144.8, "r²SCAN-D4": 130.3, "r²SCAN+rVV10": 146.1, "PBE0-D4": 130.1, "range": "16.0 kJ/mol, 12% of their mean size"}, "enthalpy_at_298_K_kJ_per_mol_guessed_as_2RT_less": {"rev-vdW-DF2": 139.9, "r²SCAN-D4": 125.3, "r²SCAN+rVV10": 141.1, "PBE0-D4": 125.1, "range": "16.0 kJ/mol, 12% of their mean size"}}, {"change": "1/2 Ga2(C8H14BO)2(Me)4, crystal → GaBC10H20O (the monomer), gas", "static_energy_kJ_per_mol": {"rev-vdW-DF2": 172.1, "r²SCAN-D4": 175.2, "r²SCAN+rVV10": 184.4, "PBE0-D4": 173.8, "range": "12.3 kJ/mol, 7% of their mean size"}, "enthalpy_at_298_K_kJ_per_mol_guessed_as_2RT_less": {"rev-vdW-DF2": 167.1, "r²SCAN-D4": 170.3, "r²SCAN+rVV10": 179.5, "PBE0-D4": 168.9, "range": "12.4 kJ/mol, 7% of their mean size"}}], "parts_of_the_first_static_energy_kJ_per_mol": {"parting_the_rigid_molecules_in_rev-vdW-DF2": 146.9, "their_relaxing_in_the_gas_in_rev-vdW-DF2": -2.1, "the_D4_term_of_r²SCAN-D4": 93.6, "the_D4_term_of_PBE0-D4": 148.3}, "in_rev-vdW-DF2": {"mean_bonds_Å": {"measured": {"Ga–O": 1.961, "Ga–C": 1.933}, "relaxed_crystal": {"Ga–O": 1.995, "Ga–C": 1.962}, "gas": {"Ga–O": 1.999, "Ga–C": 1.962}}, "crystal": {"density_g_per_cm3": 1.353, "short_contacts_between_molecules_Å": {"H···H": 2.21, "C···H": 2.9, "C···C": 3.88}, "space_group": "Ibam", "hall_symbol": "-I 2 2c", "cell_Å_and_degrees": [9.995, 18.594, 12.507, 90.0, 90.0, 90.0], "fractional_sites": "Ga 0.6013 0.5625 0.0000; O 0.4040 0.5444 0.0000; C 0.1224 0.6867 0.8749; C 0.0904 0.6067 0.8954; C 0.2689 0.7083 0.8958; C 0.1502 0.5751 0.0000; C 0.3301 0.6775 0.0000; C 0.1490 0.0942 0.3552; B 0.3038 0.5940 0.0000; H 0.0551 0.7206 0.9231; H 0.5981 0.1995 0.2908; H 0.4805 0.0990 0.3948; H 0.6294 0.0745 0.3278; H 0.2773 0.7677 0.8957; H 0.3307 0.6892 0.8281; H 0.1304 0.5164 0.0000; H 0.4382 0.6908 0.0000; H 0.1147 0.0542 0.2963; H 0.2578 0.1012 0.3461; H 0.1002 0.1459 0.3372"}, "gas": {"Ga2(C8H14BO)2(Me)4": {"search": "The learned potential OrbMol-v2 relaxed 24 shaken starts, with any groups turned, and no other isomer tried. DFT relaxed the shape that it has in the crystal's start, and the potential's lowest. They ended within 0.3 kJ/mol.", "ligand_atoms_at_bonding_distance": "Ga has 2 C and 2 O (×2)", "dipole_D": 0.0, "structure_Å": "Ga 0.651 -0.794 1.151; Ga -0.651 0.794 -1.151; O -0.608 0.729 0.847; O 0.608 -0.729 -0.847; C -1.257 3.944 3.432; C -3.661 1.954 3.419; C 3.661 -1.954 -3.419; C 1.257 -3.944 -3.432; C -1.618 3.993 1.936; C -0.526 2.660 3.867; C -3.632 2.326 1.924; C -2.540 0.993 3.856; C 3.632 -2.326 -1.924; C 2.540 -0.993 -3.856; C 1.618 -3.993 -1.936; C 0.526 -2.660 -3.867; C -2.230 2.687 1.363; C -1.127 1.340 3.314; C 2.230 -2.687 -1.363; C 1.127 -1.340 -3.314; C 2.365 -0.037 1.730; C -0.419 -2.340 1.714; C 0.419 2.340 -1.714; C -2.365 0.037 -1.730; B -1.259 1.509 1.753; B 1.259 -1.509 -1.753; H -2.165 4.077 4.038; H -0.618 4.812 3.671; H -3.626 2.868 4.029; H -4.636 1.488 3.648; H 3.626 -2.868 -4.029; H 4.636 -1.488 -3.648; H 2.165 -4.077 -4.038; H 0.618 -4.812 -3.671; H -2.301 4.844 1.752; H -0.699 4.212 1.359; H -0.481 2.621 4.972; H 0.525 2.719 3.522; H -4.338 3.158 1.741; H -4.016 1.468 1.340; H -2.518 0.936 4.961; H -2.792 -0.026 3.504; H 4.338 -3.158 -1.741; H 4.016 -1.468 -1.340; H 2.518 -0.936 -4.961; H 2.792 0.026 -3.504; H 2.301 -4.844 -1.752; H 0.699 -4.212 -1.359; H 0.481 -2.621 -4.972; H -0.525 -2.719 -3.522; H -2.333 2.818 0.268; H -0.447 0.516 3.605; H 2.333 -2.818 -0.268; H 0.447 -0.516 -3.605; H 2.599 0.855 1.130; H 3.181 -0.764 1.604; H 2.330 0.256 2.790; H -1.335 -2.399 1.108; H 0.145 -3.277 1.587; H -0.706 -2.256 2.773; H 1.335 2.399 -1.108; H -0.145 3.277 -1.587; H 0.706 2.256 -2.773; H -2.599 -0.855 -1.130; H -3.181 0.764 -1.604; H -2.330 -0.256 -2.790"}, "GaBC10H20O (the monomer)": {"search": "The learned potential OrbMol-v2 relaxed 32 shaken starts, with its groups turned and its ligands swung about the metal. DFT relaxed the shape that it has in the crystal's start, and the potential's lowest. They ended within 0.3 kJ/mol.", "net_unpaired_electrons": 0, "ligand_atoms_at_bonding_distance": "Ga has 2 C and 1 O", "dipole_D": 2.3, "structure_Å": "Ga -0.093 -1.228 -1.832; O 0.072 0.464 -1.124; C 1.643 -2.074 -2.140; C -1.953 -1.694 -2.213; C 1.636 1.168 2.690; C -1.463 1.495 2.628; C 1.518 2.267 1.617; C 1.242 -0.241 2.205; C -1.075 2.541 1.564; C -1.353 0.033 2.152; C 0.220 2.228 0.769; C -0.059 -0.299 1.365; B 0.077 0.764 0.193; H 2.280 -1.390 -2.719; H 1.560 -3.031 -2.672; H 2.135 -2.245 -1.170; H -2.410 -0.894 -2.814; H -2.050 -2.649 -2.745; H -2.508 -1.754 -1.264; H 1.032 1.438 3.568; H 2.679 1.136 3.054; H -0.851 1.637 3.530; H -2.502 1.683 2.949; H 1.630 3.257 2.100; H 2.373 2.171 0.921; H 1.169 -0.920 3.076; H 2.065 -0.638 1.578; H -0.996 3.534 2.047; H -1.902 2.623 0.834; H -1.458 -0.643 3.023; H -2.214 -0.185 1.491; H 0.316 2.980 -0.035; H -0.162 -1.342 0.987"}}}, "run_times": ["r²SCAN single point on a molecule, to choose its spin, in VASP, 2 runs (33 to 66 atoms): 60 to 80 s each on 16 vCPUs (Intel Xeon).", "rev-vdW-DF2 relaxation of a crystal and its cell in VASP (132 atoms): 578 s on 16 vCPUs (Intel Xeon).", "single points on a crystal, up to r²SCAN+rVV10, in VASP (132 atoms): 2,447 s on 16 vCPUs (AMD EPYC).", "single points on a crystal, up to PBE0, in VASP (132 atoms): 16,270 s on 32 vCPUs (AMD EPYC).", "rev-vdW-DF2 single point on a molecule in its crystal's shape, in VASP (66 atoms): 154 s on 16 vCPUs (AMD EPYC).", "a search of a molecule's shapes, with the learned potential OrbMol-v2, 4 runs (33 to 66 atoms): 36 to 202 s each on 8 vCPUs (AMD EPYC, Intel Xeon).", "rev-vdW-DF2 relaxation of a molecule in VASP, 4 runs (33 to 66 atoms): 478 to 1,025 s each on 16 vCPUs (AMD EPYC).", "single points on a molecule, up to r²SCAN+rVV10, in VASP, 2 runs (33 to 66 atoms): 343 to 687 s each on 16 vCPUs (AMD EPYC).", "single points on a molecule, up to PBE0, in VASP, 2 runs (33 to 66 atoms): 118 to 1,272 s each on 16 vCPUs (AMD EPYC)."]}